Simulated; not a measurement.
{"material": "amorphous Nb₂Ti₂O₉ on InGaAs₂", "family": "amorphous insulators on silicon, germanium and other cubic channels", "design": {"channel": "InGaAs2", "host": "Ti", "guest": "Nb", "share": 0.5, "nitrogen": 0}, "what": "one periodic stack of amorphous Nb₂Ti₂O₉ and InGaAs₂(001), with two interfaces", "formula": "Ga24In24Nb22Ti22As40O111", "method": "A stack is periodic, with two abrupt interfaces on InGaAs₂(001), and has no native oxide, interlayer, hydrogen or fixed charge. Both of the channel's faces end in Ga and In. The insulator has just enough extra anions to take the electrons of the faces' cut bonds. The channel is an unstrained, ordered cell of eight atoms, and not a random alloy. The insulator was melted and quenched between the faces by the learned potential PET-MAD, with every mass set to 25 u, under restraints that keep the channel whole, its back bonds free of anions, the anions apart and the film unpolarised. Then r²SCAN relaxed it for up to about eight steps at one k-point, with the channel's inner planes held, and lined up the two sides by the potentials at their atoms. The insulator's edges are medians over 6 cells of the glass alone, which PET-MAD quenched and r²SCAN relaxed. They are from PBE0 with 1/ε∞ of exact exchange, in one snapshot of PET-MAD's zero-point and 300 K vibrations. The channel's edges are HSE06's at r²SCAN's lattice, with the valence edge raised as spin–orbit coupling raises r²SCAN's. The code is our DFT code, but for the channel's lattice and spin–orbit shift and the glass's ε∞, which are VASP's.", "check_against_measurements": {"summary": "This method failed its check, against internal photoemission from one group on 12 channels and photoemission from seven groups on silicon. Between channels, a change in the insulator's conduction edge over the channel's valence edge was 0.68 eV off (root mean square), where 0.5 was allowed and predicting no change gives 0.70. A change of insulator was 0.69 eV off for electrons, against 0.64, and 0.87 for holes, against 0.92. Without silica, both were about twice as far off as predicting no change. Against internal photoemission, the conduction edges of insulators other than silica lay 0.5 eV too low on silicon, on average, and 0.5 eV too high on germanium. Barriers for holes were 0.7 eV too high on average, and Al₂O₃'s and HfO₂'s on silicon 0.9 to 2.3 eV too high. Nine of the alloy channels weren't compared, SiGe among them. The channel's gap, which the barrier for electrons subtracts, is unchecked, as are the density, the permittivity and the bonds.", "properties": {}}, "caveats": ["The potential feels no long-range field, and it sets where the ions near the interface end up, and so the interface's dipole. Melting eight pairs again in r²SCAN moved their mean barriers by up to 0.7 eV, and the standard errors leave that out.", "A stack has a gap if r²SCAN gives it over 0.3 eV at its one k-point. The others are averaged in, and the mean is unsound if they are the majority.", "By our own rule, a cell is partly crystallised if its cations' strongest Bragg peak is over half a perfect crystal's. Glassy ones have 0.15 to 0.4 of it, and some lie between.", "The hybrid's gaps of these glasses can miss those of real films by about 2 eV either way. Silica's is 9.9 eV against a measured 8.9 (Afanas'ev and Stesmans, 2000)."], "this_stack": {"electron_barrier_ev": 1.817, "hole_barrier_ev": 2.823, "r2scan_gap_at_one_k_point_ev": 1.349}, "mean_of_all_stacks": {"electron_barrier_ev": 1.49, "hole_barrier_ev": 3.151, "percent_with_a_gap": 100.0}, "partly_crystallised": false, "strongest_bragg_peak_of_the_cations": 0.168, "mean_atom_of_the_channel_faces": {"bonds_to_insulator_anions": 2.25, "bonds_to_insulator_cations": 0.062, "bonds_along_the_face": 0.0, "share_with_under_four_bonds": 0.0}, "largest_force_left_ev_angstrom": 0.867, "quench_ps": 13.8, "structure_from_learned_potential": {"lattice_angstrom": [[11.782, 0.0, 0.0], [0.0, 11.782, 0.0], [0.0, 0.0, 35.194]], "sites_fractional": [["Ga", 0.0131, 0.9609, 0.4326], ["In", 0.2649, 0.2718, 0.4135], ["Ga", 0.0502, 0.5493, 0.4218], ["In", 0.2411, 0.7792, 0.4205], ["Ga", 0.5023, 0.0338, 0.4256], ["In", 0.732, 0.2211, 0.4103], ["Ga", 0.4865, 0.4947, 0.4083], ["In", 0.7788, 0.787, 0.4237], ["As", 0.1072, 0.3849, 0.3793], ["As", 0.3916, 0.1327, 0.3752], ["As", 0.1082, 0.8864, 0.3737], ["As", 0.3833, 0.6464, 0.3755], ["As", 0.6145, 0.3714, 0.3733], ["As", 0.8963, 0.1184, 0.3769], ["As", 0.6128, 0.8795, 0.3811], ["As", 0.9005, 0.644, 0.3798], ["Ga", 0.9929, 0.2496, 0.3354], ["In", 0.2542, 0.006, 0.3345], ["Ga", 0.0021, 0.7548, 0.3327], ["In", 0.2514, 0.5056, 0.3365], ["Ga", 0.5025, 0.2512, 0.3316], ["In", 0.7505, 0.0003, 0.337], ["Ga", 0.5096, 0.7567, 0.3352], ["In", 0.7597, 0.509, 0.3371], ["As", 0.1151, 0.125, 0.2929], ["As", 0.385, 0.375, 0.2929], ["As", 0.1151, 0.625, 0.2929], ["As", 0.385, 0.875, 0.2929], ["As", 0.6151, 0.125, 0.2929], ["As", 0.885, 0.375, 0.2929], ["As", 0.6151, 0.625, 0.2929], ["As", 0.885, 0.875, 0.2929], ["Ga", 0.0, 0.0, 0.2511], ["In", 0.25, 0.25, 0.2511], ["Ga", 0.0, 0.5, 0.2511], ["In", 0.25, 0.75, 0.2511], ["Ga", 0.5, 0.0, 0.2511], ["In", 0.75, 0.25, 0.2511], ["Ga", 0.5, 0.5, 0.2511], ["In", 0.75, 0.75, 0.2511], ["As", 0.1151, 0.375, 0.2092], ["As", 0.385, 0.125, 0.2092], ["As", 0.1151, 0.875, 0.2092], ["As", 0.385, 0.625, 0.2092], ["As", 0.6151, 0.375, 0.2092], ["As", 0.885, 0.125, 0.2092], ["As", 0.6151, 0.875, 0.2092], ["As", 0.885, 0.625, 0.2092], ["Ga", 0.0, 0.25, 0.1674], ["In", 0.25, 0.0, 0.1674], ["Ga", 0.0, 0.75, 0.1674], ["In", 0.25, 0.5, 0.1674], ["Ga", 0.5, 0.25, 0.1674], ["In", 0.75, 0.0, 0.1674], ["Ga", 0.5, 0.75, 0.1674], ["In", 0.75, 0.5, 0.1674], ["As", 0.1151, 0.125, 0.1255], ["As", 0.385, 0.375, 0.1255], ["As", 0.1151, 0.625, 0.1255], ["As", 0.385, 0.875, 0.1255], ["As", 0.6151, 0.125, 0.1255], ["As", 0.885, 0.375, 0.1255], ["As", 0.6151, 0.625, 0.1255], ["As", 0.885, 0.875, 0.1255], ["Ga", 0.0033, 0.9962, 0.0869], ["In", 0.2541, 0.2471, 0.0809], ["Ga", 0.9965, 0.4961, 0.0811], ["In", 0.252, 0.7496, 0.0847], ["Ga", 0.4957, 0.9995, 0.0833], ["In", 0.7463, 0.2559, 0.0851], ["Ga", 0.4989, 0.4991, 0.0865], ["In", 0.7524, 0.7488, 0.0809], ["As", 0.1124, 0.3658, 0.0352], ["As", 0.3832, 0.1153, 0.0375], ["As", 0.1267, 0.8869, 0.0454], ["As", 0.3816, 0.6153, 0.0451], ["As", 0.6147, 0.3862, 0.0447], ["As", 0.8773, 0.114, 0.0495], ["As", 0.6045, 0.8728, 0.04], ["As", 0.8784, 0.6135, 0.0367], ["Ga", 0.9881, 0.2188, 0.0039], ["In", 0.2261, 0.0148, 0.9902], ["Ga", 0.0163, 0.7468, 0.0098], ["In", 0.2363, 0.5208, 0.9985], ["Ga", 0.5156, 0.2472, 0.0055], ["In", 0.7162, 0.0305, 0.0058], ["Ga", 0.4928, 0.7337, 0.001], ["In", 0.7007, 0.5243, 0.9934], ["O", 0.9772, 0.9458, 0.9039], ["O", 0.8339, 0.1151, 0.5238], ["O", 0.891, 0.4264, 0.5124], ["O", 0.1598, 0.3919, 0.5665], ["Nb", 0.8436, 0.2418, 0.8382], ["Ti", 0.3522, 0.6625, 0.737], ["O", 0.047, 0.8204, 0.6464], ["O", 0.5987, 0.5344, 0.4432], ["O", 0.9128, 0.0087, 0.7435], ["O", 0.7142, 0.601, 0.6914], ["O", 0.3946, 0.6248, 0.7845], ["O", 0.1368, 0.6734, 0.9837], ["Ti", 0.2465, 0.7494, 0.9519], ["O", 0.2457, 0.6188, 0.5989], ["O", 0.0494, 0.0864, 0.9783], ["O", 0.8612, 0.9356, 0.4505], ["O", 0.613, 0.8175, 0.5649], ["O", 0.5161, 0.3554, 0.6759], ["Ti", 0.2597, 0.8759, 0.7543], ["O", 0.1926, 0.6071, 0.4426], ["O", 0.9691, 0.6578, 0.6886], ["Nb", 0.9753, 0.3366, 0.7431], ["O", 0.4177, 0.6144, 0.4706], ["O", 0.0813, 0.3275, 0.7805], ["Ti", 0.3435, 0.2687, 0.8271], ["O", 0.6933, 0.1413, 0.7319], ["Nb", 0.0641, 0.4141, 0.5245], ["O", 0.8844, 0.2647, 0.9695], ["O", 0.6745, 0.6279, 0.6185], ["O", 0.3658, 0.8039, 0.9772], ["Nb", 0.2309, 0.1506, 0.893], ["Ti", 0.319, 0.6432, 0.6446], ["O", 0.6379, 0.3354, 0.6017], ["O", 0.1494, 0.8823, 0.9495], ["Ti", 0.2153, 0.448, 0.6982], ["O", 0.1131, 0.8593, 0.4585], ["Ti", 0.3886, 0.3321, 0.6534], ["O", 0.0228, 0.253, 0.5165], ["O", 0.595, 0.8079, 0.6728], ["O", 0.8359, 0.2707, 0.5711], ["O", 0.458, 0.6681, 0.6243], ["O", 0.0293, 0.5704, 0.5367], ["O", 0.0481, 0.1007, 0.4534], ["O", 0.165, 0.5981, 0.807], ["Nb", 0.3008, 0.5154, 0.4746], ["O", 0.1562, 0.1461, 0.7223], ["Ti", 0.4102, 0.8694, 0.4902], ["Nb", 0.948, 0.9776, 0.9538], ["O", 0.855, 0.2848, 0.7775], ["O", 0.595, 0.3404, 0.7527], ["O", 0.3077, 0.5904, 0.946], ["Nb", 0.7765, 0.31, 0.6303], ["Nb", 0.9081, 0.6363, 0.509], ["O", 0.7877, 0.2205, 0.4672], ["Ti", 0.2999, 0.5073, 0.799], ["O", 0.4951, 0.7078, 0.9011], ["O", 0.1969, 0.9952, 0.8774], ["O", 0.3639, 0.2102, 0.62], ["O", 0.2708, 0.1494, 0.5379], ["O", 0.5913, 0.6451, 0.9762], ["Nb", 0.5947, 0.637, 0.4833], ["O", 0.6919, 0.0448, 0.5799], ["O", 0.3658, 0.2476, 0.8846], ["O", 0.4628, 0.1604, 0.7091], ["Ti", 0.0813, 0.2947, 0.8354], ["Nb", 0.7494, 0.257, 0.9407], ["O", 0.6588, 0.0686, 0.4356], ["O", 0.3869, 0.9243, 0.4426], ["O", 0.2648, 0.1102, 0.9427], ["O", 0.8163, 0.2265, 0.8918], ["O", 0.7148, 0.4059, 0.9486], ["O", 0.1275, 0.9124, 0.7197], ["Ti", 0.5949, 0.2493, 0.7111], ["O", 0.0315, 0.0393, 0.6586], ["O", 0.3585, 0.4217, 0.4311], ["O", 0.337, 0.2634, 0.7724], ["O", 0.5412, 0.7868, 0.4831], ["O", 0.5016, 0.2092, 0.8216], ["O", 0.4925, 0.4574, 0.9007], ["Nb", 0.3887, 0.2127, 0.5018], ["O", 0.0755, 0.3974, 0.7026], ["O", 0.7139, 0.292, 0.6768], ["Ti", 0.5834, 0.963, 0.5548], ["O", 0.3903, 0.8133, 0.7405], ["O", 0.706, 0.3502, 0.833], ["Ti", 0.2827, 0.4926, 0.5751], ["Ti", 0.1171, 0.1457, 0.495], ["O", 0.1161, 0.8392, 0.5707], ["Nb", 0.2081, 0.7154, 0.8378], ["Nb", 0.1219, 0.8514, 0.5171], ["Nb", 0.3183, 0.1681, 0.733], ["O", 0.9268, 0.8439, 0.9799], ["O", 0.4264, 0.4264, 0.5805], ["O", 0.9554, 0.3712, 0.8442], ["O", 0.2568, 0.7769, 0.6616], ["Nb", 0.4073, 0.5926, 0.9006], ["O", 0.9564, 0.5797, 0.4617], ["O", 0.9383, 0.2004, 0.7183], ["O", 0.3081, 0.4628, 0.6468], ["O", 0.9898, 0.1696, 0.8313], ["O", 0.3227, 0.5968, 0.854], ["O", 0.3958, 0.3672, 0.5014], ["O", 0.7506, 0.6858, 0.4757], ["Nb", 0.0716, 0.9363, 0.6138], ["O", 0.4628, 0.0006, 0.5905], ["O", 0.9727, 0.7785, 0.5108], ["O", 0.2805, 0.5482, 0.5269], ["O", 0.5871, 0.5807, 0.533], ["O", 0.1066, 0.0055, 0.5191], ["O", 0.6687, 0.9779, 0.507], ["O", 0.652, 0.1851, 0.9855], ["O", 0.6624, 0.3435, 0.5233], ["Nb", 0.3414, 0.0959, 0.5855], ["Nb", 0.5761, 0.6678, 0.664], ["O", 0.9435, 0.993, 0.5879], ["Nb", 0.0375, 0.046, 0.7107], ["O", 0.879, 0.4686, 0.7319], ["O", 0.4341, 0.621, 0.6941], ["O", 0.1157, 0.25, 0.8918], ["Ti", 0.8327, 0.101, 0.5798], ["O", 0.2429, 0.7597, 0.8979], ["O", 0.7776, 0.1188, 0.8099], ["O", 0.3119, 0.0237, 0.7551], ["Ti", 0.6627, 0.6712, 0.5712], ["O", 0.6003, 0.2285, 0.9137], ["O", 0.4696, 0.1557, 0.462], ["O", 0.8357, 0.1643, 0.6295], ["O", 0.2345, 0.167, 0.834], ["O", 0.4376, 0.3153, 0.9665], ["O", 0.4435, 0.4229, 0.8158], ["O", 0.2908, 0.3011, 0.6936], ["O", 0.4471, 0.9841, 0.5196], ["O", 0.2356, 0.3854, 0.8308], ["O", 0.8063, 0.0426, 0.9535], ["Ti", 0.1206, 0.8801, 0.8945], ["Ti", 0.5454, 0.3452, 0.5611], ["O", 0.0733, 0.779, 0.8563], ["O", 0.2738, 0.4951, 0.7452], ["O", 0.482, 0.2064, 0.5501], ["Nb", 0.8607, 0.5478, 0.6869], ["Nb", 0.5742, 0.3358, 0.8055], ["O", 0.8009, 0.6486, 0.5502], ["Ti", 0.4775, 0.3103, 0.9174], ["O", 0.1489, 0.4212, 0.4814], ["Nb", 0.8093, 0.2892, 0.5172], ["O", 0.2746, 0.8068, 0.5076], ["O", 0.2164, 0.02, 0.6064], ["O", 0.2455, 0.2072, 0.4696], ["O", 0.1819, 0.5926, 0.6791], ["Ti", 0.7641, 0.0464, 0.4774], ["O", 0.8657, 0.4412, 0.6442], ["O", 0.2008, 0.724, 0.7365], ["Ti", 0.1266, 0.7394, 0.6878], ["Ti", 0.8205, 0.1316, 0.7586], ["O", 0.2512, 0.8314, 0.8058]]}, "structure_after_r2scan": {"lattice_angstrom": [[11.782, 0.0, 0.0], [0.0, 11.782, 0.0], [0.0, 0.0, 35.194]], "sites_fractional": [["Ga", 0.0185, 0.9522, 0.4344], ["In", 0.2631, 0.2615, 0.4158], ["Ga", 0.0541, 0.516, 0.4304], ["In", 0.2373, 0.7762, 0.4209], ["Ga", 0.5237, 0.0257, 0.42], ["In", 0.7444, 0.2278, 0.4107], ["Ga", 0.482, 0.4903, 0.4072], ["In", 0.7866, 0.7764, 0.4248], ["As", 0.1093, 0.376, 0.3792], ["As", 0.3935, 0.129, 0.3758], ["As", 0.1053, 0.8802, 0.3742], ["As", 0.3774, 0.6426, 0.3764], ["As", 0.6149, 0.3692, 0.3737], ["As", 0.9023, 0.1192, 0.377], ["As", 0.6176, 0.8691, 0.3822], ["As", 0.904, 0.633, 0.3811], ["Ga", 0.9934, 0.2475, 0.3341], ["In", 0.2514, 0.0033, 0.3354], ["Ga", 0.9962, 0.7491, 0.3333], ["In", 0.2483, 0.5023, 0.3364], ["Ga", 0.5008, 0.2496, 0.3318], ["In", 0.7528, 0.0014, 0.3378], ["Ga", 0.5043, 0.7519, 0.3353], ["In", 0.7598, 0.5111, 0.3376], ["As", 0.1151, 0.125, 0.2929], ["As", 0.385, 0.375, 0.2929], ["As", 0.1151, 0.625, 0.2929], ["As", 0.385, 0.875, 0.2929], ["As", 0.6151, 0.125, 0.2929], ["As", 0.885, 0.375, 0.2929], ["As", 0.6151, 0.625, 0.2929], ["As", 0.885, 0.875, 0.2929], ["Ga", 0.0, 0.0, 0.2511], ["In", 0.25, 0.25, 0.2511], ["Ga", 0.0, 0.5, 0.2511], ["In", 0.25, 0.75, 0.2511], ["Ga", 0.5, 0.0, 0.2511], ["In", 0.75, 0.25, 0.2511], ["Ga", 0.5, 0.5, 0.2511], ["In", 0.75, 0.75, 0.2511], ["As", 0.1151, 0.375, 0.2092], ["As", 0.385, 0.125, 0.2092], ["As", 0.1151, 0.875, 0.2092], ["As", 0.385, 0.625, 0.2092], ["As", 0.6151, 0.375, 0.2092], ["As", 0.885, 0.125, 0.2092], ["As", 0.6151, 0.875, 0.2092], ["As", 0.885, 0.625, 0.2092], ["Ga", 0.0, 0.25, 0.1674], ["In", 0.25, 0.0, 0.1674], ["Ga", 0.0, 0.75, 0.1674], ["In", 0.25, 0.5, 0.1674], ["Ga", 0.5, 0.25, 0.1674], ["In", 0.75, 0.0, 0.1674], ["Ga", 0.5, 0.75, 0.1674], ["In", 0.75, 0.5, 0.1674], ["As", 0.1151, 0.125, 0.1255], ["As", 0.385, 0.375, 0.1255], ["As", 0.1151, 0.625, 0.1255], ["As", 0.385, 0.875, 0.1255], ["As", 0.6151, 0.125, 0.1255], ["As", 0.885, 0.375, 0.1255], ["As", 0.6151, 0.625, 0.1255], ["As", 0.885, 0.875, 0.1255], ["Ga", 0.0031, 0.9963, 0.0862], ["In", 0.2535, 0.2475, 0.0801], ["Ga", 0.9967, 0.4953, 0.0807], ["In", 0.252, 0.7498, 0.0845], ["Ga", 0.496, 0.9994, 0.0826], ["In", 0.7462, 0.2564, 0.0849], ["Ga", 0.4991, 0.4988, 0.0855], ["In", 0.7517, 0.7492, 0.0806], ["As", 0.1103, 0.3643, 0.0337], ["As", 0.3837, 0.1152, 0.0362], ["As", 0.1272, 0.8868, 0.0444], ["As", 0.3802, 0.6149, 0.0445], ["As", 0.6153, 0.3851, 0.0433], ["As", 0.8749, 0.1135, 0.0488], ["As", 0.6043, 0.8731, 0.0389], ["As", 0.8782, 0.6132, 0.0365], ["Ga", 0.9862, 0.214, 0.0023], ["In", 0.2264, 0.012, 0.9885], ["Ga", 0.0179, 0.7452, 0.0095], ["In", 0.2358, 0.5199, 0.9975], ["Ga", 0.5174, 0.2465, 0.0033], ["In", 0.7171, 0.031, 0.0039], ["Ga", 0.4905, 0.7329, 0.0001], ["In", 0.7018, 0.5258, 0.9924], ["O", 0.9832, 0.946, 0.9015], ["O", 0.8416, 0.1052, 0.5239], ["O", 0.9094, 0.4163, 0.5161], ["O", 0.1335, 0.3851, 0.5754], ["Nb", 0.844, 0.2347, 0.8349], ["Ti", 0.3374, 0.6439, 0.7285], ["O", 0.0182, 0.8214, 0.6512], ["O", 0.5842, 0.5443, 0.4425], ["O", 0.9191, 0.0024, 0.7387], ["O", 0.7319, 0.5949, 0.685], ["O", 0.3854, 0.6182, 0.7766], ["O", 0.137, 0.671, 0.9831], ["Ti", 0.245, 0.7464, 0.9506], ["O", 0.259, 0.6026, 0.5892], ["O", 0.0484, 0.0802, 0.978], ["O", 0.8647, 0.9295, 0.451], ["O", 0.628, 0.804, 0.5599], ["O", 0.5118, 0.3339, 0.6673], ["Ti", 0.2619, 0.8649, 0.7494], ["O", 0.1892, 0.6078, 0.4446], ["O", 0.9925, 0.6341, 0.6847], ["Nb", 0.9793, 0.325, 0.7386], ["O", 0.404, 0.6043, 0.4813], ["O", 0.0844, 0.3139, 0.7761], ["Ti", 0.3447, 0.2614, 0.8235], ["O", 0.698, 0.1336, 0.7274], ["Nb", 0.0807, 0.4089, 0.5246], ["O", 0.8856, 0.2577, 0.9662], ["O", 0.6551, 0.6048, 0.6154], ["O", 0.3645, 0.8024, 0.9754], ["Nb", 0.2341, 0.1482, 0.8909], ["Ti", 0.3116, 0.6449, 0.6367], ["O", 0.6425, 0.3179, 0.5978], ["O", 0.1508, 0.8801, 0.9473], ["Ti", 0.2193, 0.4343, 0.6934], ["O", 0.1082, 0.8449, 0.4615], ["Ti", 0.3892, 0.3147, 0.6426], ["O", 0.0456, 0.2455, 0.5175], ["O", 0.6052, 0.7953, 0.6732], ["O", 0.8515, 0.2554, 0.5721], ["O", 0.4507, 0.6827, 0.6251], ["O", 0.0479, 0.5701, 0.5305], ["O", 0.0665, 0.0874, 0.456], ["O", 0.1644, 0.594, 0.8045], ["Nb", 0.2891, 0.5088, 0.4734], ["O", 0.1582, 0.1385, 0.7194], ["Ti", 0.3943, 0.8621, 0.4919], ["Nb", 0.9508, 0.9711, 0.952], ["O", 0.8617, 0.2721, 0.7731], ["O", 0.5917, 0.3336, 0.7475], ["O", 0.3049, 0.5865, 0.9446], ["Nb", 0.7774, 0.2985, 0.6268], ["Nb", 0.9095, 0.6231, 0.5094], ["O", 0.806, 0.2151, 0.4673], ["Ti", 0.2977, 0.5016, 0.7952], ["O", 0.4907, 0.708, 0.9013], ["O", 0.2068, 0.9907, 0.876], ["O", 0.365, 0.1707, 0.6206], ["O", 0.2774, 0.133, 0.5393], ["O", 0.5901, 0.6444, 0.9757], ["Nb", 0.5887, 0.6401, 0.4837], ["O", 0.7035, 0.0237, 0.5788], ["O", 0.3679, 0.2449, 0.8816], ["O", 0.4693, 0.1494, 0.7067], ["Ti", 0.0815, 0.2874, 0.8318], ["Nb", 0.75, 0.2593, 0.9382], ["O", 0.6751, 0.0727, 0.4331], ["O", 0.3569, 0.9008, 0.4448], ["O", 0.2615, 0.1116, 0.941], ["O", 0.8159, 0.2257, 0.8883], ["O", 0.7204, 0.4077, 0.947], ["O", 0.1327, 0.9033, 0.7136], ["Ti", 0.5994, 0.2397, 0.7066], ["O", 0.0545, 0.0401, 0.6531], ["O", 0.359, 0.4155, 0.4351], ["O", 0.3386, 0.2518, 0.7687], ["O", 0.5292, 0.7874, 0.4828], ["O", 0.5035, 0.2061, 0.8172], ["O", 0.4875, 0.4598, 0.8991], ["Nb", 0.4047, 0.1744, 0.5027], ["O", 0.0754, 0.3988, 0.6973], ["O", 0.7166, 0.2949, 0.6745], ["Ti", 0.5927, 0.9517, 0.5532], ["O", 0.3806, 0.7971, 0.7293], ["O", 0.7077, 0.3427, 0.8272], ["Ti", 0.2728, 0.4551, 0.581], ["Ti", 0.1336, 0.1319, 0.4984], ["O", 0.0998, 0.8086, 0.5723], ["Nb", 0.2118, 0.7126, 0.8343], ["Nb", 0.1132, 0.8365, 0.5189], ["Nb", 0.3234, 0.1598, 0.7282], ["O", 0.9305, 0.8365, 0.9773], ["O", 0.4157, 0.3765, 0.5855], ["O", 0.9549, 0.3648, 0.839], ["O", 0.2266, 0.7744, 0.6486], ["Nb", 0.4015, 0.5945, 0.8986], ["O", 0.9369, 0.5682, 0.4603], ["O", 0.9438, 0.1933, 0.7118], ["O", 0.2899, 0.4452, 0.6386], ["O", 0.9914, 0.1621, 0.8291], ["O", 0.3286, 0.598, 0.8494], ["O", 0.4403, 0.3273, 0.5082], ["O", 0.744, 0.6858, 0.4778], ["Nb", 0.0767, 0.9129, 0.6141], ["O", 0.4774, 0.968, 0.5914], ["O", 0.9598, 0.771, 0.5111], ["O", 0.2552, 0.4625, 0.5251], ["O", 0.5854, 0.5739, 0.5323], ["O", 0.1086, 0.9907, 0.5227], ["O", 0.6636, 0.9813, 0.5043], ["O", 0.653, 0.1846, 0.9821], ["O", 0.6763, 0.3238, 0.524], ["Nb", 0.3527, 0.06, 0.5839], ["Nb", 0.5783, 0.6572, 0.6633], ["O", 0.955, 0.9827, 0.588], ["Nb", 0.0435, 0.0404, 0.7051], ["O", 0.8794, 0.4548, 0.7284], ["O", 0.4456, 0.6014, 0.6922], ["O", 0.1187, 0.2478, 0.8879], ["Ti", 0.8422, 0.087, 0.5805], ["O", 0.2421, 0.7503, 0.8961], ["O", 0.7805, 0.1111, 0.8061], ["O", 0.3152, 0.0137, 0.7484], ["Ti", 0.6683, 0.6559, 0.569], ["O", 0.6012, 0.235, 0.9108], ["O", 0.4768, 0.1184, 0.461], ["O", 0.8276, 0.1482, 0.6299], ["O", 0.2373, 0.1602, 0.8312], ["O", 0.4373, 0.3129, 0.9644], ["O", 0.4437, 0.4205, 0.8113], ["O", 0.2951, 0.2923, 0.6879], ["O", 0.4331, 0.9824, 0.5213], ["O", 0.2363, 0.3783, 0.8269], ["O", 0.8082, 0.0325, 0.9521], ["Ti", 0.1237, 0.8779, 0.8919], ["Ti", 0.5407, 0.3164, 0.5562], ["O", 0.0795, 0.7817, 0.8521], ["O", 0.2687, 0.4753, 0.7424], ["O", 0.5007, 0.1679, 0.5524], ["Nb", 0.8733, 0.5314, 0.6827], ["Nb", 0.5739, 0.3332, 0.8006], ["O", 0.8076, 0.6176, 0.5515], ["Ti", 0.4759, 0.3121, 0.9153], ["O", 0.1258, 0.4196, 0.4709], ["Nb", 0.8238, 0.278, 0.5181], ["O", 0.2678, 0.7922, 0.5125], ["O", 0.2288, 0.9805, 0.6021], ["O", 0.261, 0.1998, 0.4726], ["O", 0.2217, 0.5952, 0.6822], ["Ti", 0.7704, 0.0431, 0.4764], ["O", 0.8723, 0.429, 0.6401], ["O", 0.1879, 0.7184, 0.7354], ["Ti", 0.1197, 0.7378, 0.6861], ["Ti", 0.8248, 0.1212, 0.7548], ["O", 0.2619, 0.8241, 0.8014]]}, "definitions": "The barrier for holes is the channel's valence edge less the insulator's, and that for electrons is the insulator's conduction edge less the channel's. By our own rule, the glass's valence edge passes over one filled level for every 20 anions, which in oxides usually puts it 0.2 to 0.7 eV under the highest, and with nitrogen can put it further. Its conduction edge passes over up to as many empty levels that are spread over fewer than ten atoms.", "run_times": ["r²SCAN and HSE06 on the channel's crystal in our DFT code (8 atoms): 279 s on 16 vCPUs (AMD EPYC).", "melt, quench and vibrations of the glass with PET-MAD, 6 runs (104 atoms): 1,582 to 1,771 s each on 4 vCPUs (AMD EPYC).", "r²SCAN relaxation of the glass in our DFT code, 6 runs (104 atoms): 267 to 966 s each on 16 vCPUs (AMD EPYC, Intel Xeon).", "levels of the glass in our DFT code, once with HSE06 and twice with dielectric-dependent PBE0, 6 runs (104 atoms): 393 to 732 s each on 16 vCPUs (AMD EPYC, Intel Xeon).", "melt and quench of the insulator on the channel with PET-MAD, 10 runs (243 atoms): 1,373 to 2,457 s each on 16 vCPUs (AMD EPYC).", "r²SCAN relaxation of the stack in our DFT code, 10 runs (243 atoms): 289 to 676 s each on 16 vCPUs (AMD EPYC, Intel Xeon)."]}